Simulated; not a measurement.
{"formula": "Mg2SiO4", "space_group": "Imma", "property": "surface energy and band edges", "of": {"face": "(0 0 1)", "termination": "half a plane of Mg4O4, with 2 O at 0.25 Å beneath it as cut"}, "method": {"name": "r²SCAN on a slab, with HSE06 for the band edges that are marked so", "program": "dft", "known_error": "In our tests on ten faces, ionisation energies were on average 0.4 eV off in HSE06 and 0.8 in r²SCAN, and up to 1.1 and 1.7 too low (MgO), and seven faces' affinities 0.3 and 0.4 eV off on average, and up to 0.9 and 1.2; the surface energy is untested."}, "notes": ["The band edges are the crystal's own, and leave out the face's states in the gap.", "The cut leaves half of one plane on each side, and a face that ends in a whole plane can have very different values.", "The cut breaks 27.6 Mg–O (2.02 to 2.12 Å) bonds per nm², for the two new faces together.", "The slab is bare and stoichiometric. A learned potential (PET-OMat) chose its cut and starting positions, from which r²SCAN relaxed it, with its middle held. A reconstruction may have been missed.", "The remaining notes are on the crystal's structure and ground state.", "The measured crystal that matches it was made under high pressure, and may be only metastable at normal pressure.", "A real form can lie above another if it is made at high pressure or temperature. DFT can also misrank two forms, as r²SCAN puts rutile above anatase, and hcp Co above bcc.", "The gap in r²SCAN is typically 20 to 30% too narrow, by our tests."], "structure": {"cell": {"a": 5.7, "b": 11.439, "c": 8.248}, "sites": [["Mg", "4a", 0, 0, 0], ["Mg", "4e", 0, 0.25, 0.0289], ["Mg", "8g", 0.25, 0.6275, 0.25], ["Si", "8h", 0, 0.1198, 0.3831], ["O", "4e", 0, 0.25, 0.2828], ["O", "4e", 0, 0.25, 0.7826], ["O", "8h", 0, 0.0098, 0.2553], ["O", "16j", 0.239, 0.1227, 0.4926]], "relaxed_in": "r²SCAN", "starting_structure": "a measured one from the Crystallography Open Database", "slab": {"atoms": 140, "thickness_A": 20.6, "surface_cell": {"a": 5.7, "b": 11.44, "gamma": 90.0}}}, "values": {"surface_energy_J_per_m2": 1.53, "ionisation_energy_eV": 7.34, "electron_affinity_eV": 1.75, "ionisation_energy_hse06_eV": 8.16, "electron_affinity_hse06_eV": 1.53, "gap_at_face_eV": 4.15, "filled_surface_states_above_valence_top_eV": 0.4, "empty_surface_states_below_conduction_bottom_eV": 1.05, "tensile_surface_stress_averaged_over_directions_N_per_m": 0.6, "outer_atoms_move_out_from_slab_middle_A": {"O": 0.11, "Mg": -0.19}}, "ground_state": {"method": "r²SCAN", "program": "dft", "energy_above_hull_meV_per_atom": 38, "magnetic_order": "none"}, "notes_on_the_results": {"notes": ["Another cut of this face gives 1.58 J/m².", "The remaining notes are on the crystal's structure and ground state.", "The crystal lies 38 meV per atom above another structure of this formula, a measured one (COD 9014297) in space group Pnma."]}, "run_times": {"this_property": ["The learned potential PET-OMat, first guess at the structure, which DFT may not use (28 atoms): 13 s on 4 vCPUs (AMD EPYC).", "The learned potential PET-OMat, screening and relaxations of candidate slabs, 4 runs: from 8 s (at most 128 atoms) to 13 min (at most 128 atoms, 12 faces) on 16 vCPUs (AMD EPYC), summing to 20 min.", "r²SCAN relaxation in a fixed cell, 8 runs (cell with vacuum): from 43 s (84 atoms, 6 k-points, 5 steps) to 1.7 min (252 atoms, 2 k-points, 6 steps) on 16 vCPUs (AMD EPYC), summing to 9.2 min.", "r²SCAN single point, 13 runs: from 11 s (56 atoms, 30 k-points) to 3.2 min (252 atoms, 6 k-points, cell with vacuum) on 16 vCPUs (AMD EPYC), summing to 12 min.", "r²SCAN single point, 2 runs (28 atoms): 15 s (48 k-points) and 18 s (72 k-points) on 4 vCPUs (AMD EPYC).", "r²SCAN single point with band energies, 4 runs (cell with vacuum): from 2.2 min (140 atoms, 8 k-points, bands at 18 k-points) to 4.5 min (252 atoms, 6 k-points, bands at 14 k-points) on 16 vCPUs (AMD EPYC), summing to 14 min.", "r²SCAN single point with band energies (28 atoms, 32 k-points, bands at 1 k-point): 11 s on 4 vCPUs (AMD EPYC).", "HSE06 single point (28 atoms, 32 k-points): 21 s on 16 vCPUs (AMD EPYC).", "HSE06 single point, 2 runs (cell with vacuum): 26 min (112 atoms, 4 k-points) and 58 min (168 atoms, 2 k-points) on 32 vCPUs.", "HSE06 single point, 2 runs (84 atoms, 6 k-points, cell with vacuum): 22 to 26 min each on 16 vCPUs (AMD EPYC).", "Together these used 73 vCPU-hours.", "These runs were for 4 cuts of its faces together."]}}